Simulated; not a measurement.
{"formula": "Tl6TeI2Cl2", "space_group": "C2/m", "property": "electric field gradients and quadrupole couplings", "method": {"name": "r²SCAN+rVV10", "program": "dft", "known_error": "In our tests on 74 crystals, 83 quadrupole couplings of various elements lay typically 10% from the measured ones, and within 25% four times in five, though small ones can be far off."}, "notes": ["The gradients are for atoms at rest. Vzz is the tensor's principal value of largest size. A coupling is the size of eQVzz/h, for the isotope's tabulated quadrupole moment Q (Stone, IAEA, INDC(NDS)-0833, 2021). A site's number counts its element's sites in the structure's order.", "Spin–orbit coupling is left out, which can move the gradients at and beside Tl, Te and I. In our tests it moved some heavy elements' by next to nothing, and Bi's in Bi₂Se₃ by over half.", "We haven't compared a gradient at Tl1 and Tl2 with measurement, so the known error doesn't cover it.", "The remaining notes are on the crystal's structure and ground state.", "Without spin–orbit coupling, the gap in r²SCAN+rVV10 of a halide of Tl or Pb is typically about 10% too narrow.", "With spin–orbit coupling a gap in r²SCAN+rVV10 is usually too narrow, so it needn't be nearer the real one than the gap without."], "values": {"sites": {"Tl1": {"Vzz_1e21_V_per_m2": -16.7, "asymmetry": 0.61}, "Tl2": {"Vzz_1e21_V_per_m2": -15.6, "asymmetry": 0.52}, "Te": {"Vzz_1e21_V_per_m2": 12.7, "asymmetry": 0.24}, "I": {"Vzz_1e21_V_per_m2": -5.89, "asymmetry": 0.6, "isotope": "127I", "quadrupole_coupling_size_MHz": 98.0, "highest_NQR_line_MHz": 27.7}, "Cl": {"Vzz_1e21_V_per_m2": -2.67, "asymmetry": 0.25, "Vzz_axis": "at 62° to its shortest bond (to Tl)", "isotope": "35Cl", "quadrupole_coupling_size_MHz": 5.28, "highest_NQR_line_MHz": 2.67}}}, "structure": {"cell": {"a": 6.796, "b": 15.001, "c": 8.555, "beta": 115.79}, "sites": [["Tl", "4i", 0.2949, 0, 0.8004], ["Tl", "8j", 0.1869, 0.3426, 0.7471], ["Te", "2a", 0, 0, 0], ["I", "4h", 0, 0.1446, 0.5], ["Cl", "4g", 0, 0.2942, 0]], "relaxed_in": "r²SCAN+rVV10", "starting_structure": "a calculated one from the Alexandria database"}, "ground_state": {"method": "r²SCAN+rVV10", "program": "dft", "energy_above_hull_meV_per_atom": 61, "magnetic_order": "none"}, "notes_on_the_results": {"notes": ["By Löwdin's projections, Cl's p orbital along the axis of Vzz holds 1.84 electrons, and the two across it 1.79 each on average. These counts move charge from anions to cations, so they compare only between sites with like neighbours, and to about 0.03 electron. In our tests an imbalance of under 0.2 electron followed the gradient poorly."]}, "run_times": {"this_property": ["r²SCAN+rVV10 single point with electric field gradients (11 atoms, 108 k-points): 17 s on 16 vCPUs (Intel Xeon).", "r²SCAN+rVV10 single point (11 atoms, 108 k-points): 25 s on 16 vCPUs (Intel Xeon).", "Together these used 11 vCPU-minutes."]}}